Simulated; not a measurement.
{"formula": "La2Pt4ZnSb3", "space_group": "P-4m2", "property": "optical response and colour of a metal", "method": {"name": "r²SCAN", "program": "dft", "known_error": "In our tests on 21 metals, its reflectance near 633 nm missed the measured one by 4 percentage points in the median, but by 19 to 28 in copper, TiN and AuAl₂, and in an earlier test by 38 in VN."}, "notes": ["The spectrum is that of independent particles, without local fields or spin–orbit coupling. The free electrons' damping isn't calculated, but taken as 0.1 eV. The transitions between bands are smeared by 0.1 eV, and their lifetimes, which would smooth peaks and dips, are left out.", "A reflectance is a flat surface's at normal incidence, and the colour is that of its mirror reflection in daylight. They and ε are means over polarisations. The film is free-standing and has that mean ε, and the sunlight is AM1.5G. The sphere is far smaller than the wavelength, and a value for a range is a mean over photon energy.", "r²SCAN misplaces the f levels of La, so the transitions from or to them are unreliable.", "The lowest plasmon is taken as the first energy at which ε₁ rises through zero with an ε₂ under 2, or under 5 if that zero is sharp. The strongest peak of energy loss can lie far higher. Over 8 eV ε₁ often grazes zero, so the plasmon can be many eV wide, and another zero could have counted. Its energy hasn't been tested against measurement."], "values": {"unscreened_plasma_energy_of_free_electrons_eV": 3.96, "least_unscreened_plasma_energy_over_polarisations_eV": 3.34, "polarisation_of_plasmon_and_onset": "across c", "lowest_plasmon_eV": 13.07, "interband_onset_eV": null, "reflectance_percent": {"450 nm": 44, "550 nm": 45, "633 nm": 46, "650 nm": 47}, "permittivity_at_633_nm": {"ε1": 3.6, "ε2": 15}, "interband_ε2": {"0.5 eV": 75, "0.75 eV": 31, "1 eV": 18, "1.25 eV": 16, "1.5 eV": 13, "2 eV": 15, "3 eV": 11, "5 eV": 8.1}, "colour_CIELAB": {"L*": 73, "a*": 1, "b*": 2, "C*": 2}, "sunlight_absorbed_by_an_opaque_piece_percent": 48, "daylight_through_a_10_nm_film_percent": 30, "width_of_hyperbolic_range_eV": 0.0, "absorption_of_a_small_sphere_in_water_um2_per_um3": {"400 to 700 nm": 17, "700 to 1350 nm": 8.1}, "mean_interband_ε2_from_800_to_2500_nm": 26}, "structure": {"cell": {"a": 4.574, "c": 10.48}, "sites": [["La", "2g", 0, 0.5, 0.245], ["Pt", "1a", 0, 0, 0], ["Pt", "1b", 0.5, 0.5, 0], ["Pt", "2g", 0, 0.5, 0.6201], ["Zn", "1c", 0.5, 0.5, 0.5], ["Sb", "1d", 0, 0, 0.5], ["Sb", "2g", 0, 0.5, 0.8675]], "relaxed_in": "r²SCAN", "starting_structure": "a calculated one from the Alexandria database"}, "ground_state": {"method": "r²SCAN", "program": "dft", "energy_above_hull_meV_per_atom": 33, "magnetic_order": "none"}, "notes_on_the_results": {"notes": ["The free electrons' plasma energy is 3.96 eV (4.2 across c and 3.3 along c). The plasmon is given for light polarised across c, where the crystal conducts best. That polarisation's ε₁ first rises through zero at 1.36 eV, but with an ε₂ of 14 that is too damped to count as a plasmon. The lowest zero that is sharp, or has little loss, is the plasmon at 13.07 eV.", "For light polarised across c, the ε₂ of the transitions between bands is already over 1 at 0.3 eV, the lowest energy that is looked at, so no onset is given. A clear window, in which it stays under 1 just above the plasmon, is looked for only where the plasmon lies under 5 eV.", "The absorption of a small sphere of it in water has no strong, clear peak between 0.5 and 5 eV, but rises to 54 μm² per μm³ by 5 eV. The sphere's plasmon needs ε₁ near −3.5 and a small ε₂.", "From 5.03 eV to 5.75 eV, ε₁ is negative for one polarisation and positive for another, and that is the widest of several such stretches. But to count as hyperbolic it has to be larger in size than ε₂ in both, and no such range is 0.05 eV wide. Within that stretch it comes nearest at 5.48 eV, where ε is 0.91 + 7.0i across c and −0.93 + 7.2i along c."]}, "run_times": {"this_property": ["r²SCAN single point with independent-particle optics (10 atoms, 294 k-points, 147-point k-mesh for the optics, 185 bands, k·p interpolation between the k-points): 2.0 min on 4 vCPUs (AMD EPYC)."]}}